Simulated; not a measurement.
{"formula": "La2ZnPtO6", "space_group": "P2_1/c", "property": "point defect", "of": {"defect": "Pt vacancy"}, "method": {"name": "HSE06 supercell at one k-point, with the atoms held where r²SCAN left them after a search in PBEsol, and corrected for its size", "program": "VASP 6.6.1, with our DFT code for the band gap and the permittivities, and pydefect 0.10.1 for the correction", "known_error": "This sort of defect wasn't checked systematically, but donors' levels deeper than 0.1 eV were 0.3 eV from measured ones on average, and anion vacancies' 0.5 eV; it binds localised holes less deeply than our study in r²SCAN, by up to 2 eV in the widest gaps."}, "notes": ["Charges from +2 to −4 were calculated, in a supercell of 80 atoms whose images lie 11.2 Å apart. There, at one mean-value k-point, away from Γ, VASP relaxed 42 defect structures with PBEsol, and then, with r²SCAN, the best at each charge that the defect held. A relaxation stops, often at its first step in the second functional, once it is predicted to gain under 4 meV more in the first or 8 meV in the second, and that gain is counted. One that runs out of steps may have up to 50 meV left. The size correction (after Kumagai and Oba) uses a static permittivity of 20 to 21 by axis.", "At a charge of −2 or above, the vacancy's holes can bond the anions around it in many ways. So further starting structures brought those anions together, or moved one towards the empty site. The most promising new structures, if any, were also relaxed in r²SCAN, and count where it finds them clearly lower. A still lower one isn't ruled out.", "Only the nearest neighbours are listed, so longer bonds may be left out.", "In such a compound of Pt, HSE06's gap may be too wide as well as too narrow, and the levels' depths err with it.", "The remaining notes are on the crystal's structure and ground state.", "The gap of an oxide of Zn, Cd, In or tetravalent Sn in r²SCAN is often half the real one."], "caution": "Some of these results are doubtful; see the notes after them.", "structure": {"cell": {"a": 5.591, "b": 5.7, "c": 9.703, "beta": 125.19}, "sites": [["La", "4e", 0.2607, 0.0494, 0.7495], ["Zn", "2a", 0, 0, 0], ["Pt", "2d", 0.5, 0, 0.5], ["O", "4e", 0.1648, 0.0213, 0.2525], ["O", "4e", 0.2553, 0.7037, 0.0464], ["O", "4e", 0.3462, 0.2106, 0.0475]], "relaxed_in": "r²SCAN", "starting_structure": "a calculated one from the Open Quantum Materials Database"}, "values": {"host_band_gap_eV": 3.35, "stable_charges": null, "transition_levels": [{"charges": "+2/0", "above_valence_band_eV": null, "below_conduction_band_eV": null}, {"charges": "0/-4", "above_valence_band_eV": null, "below_conduction_band_eV": null}]}, "ground_state": {"method": "r²SCAN", "program": "our DFT code", "energy_above_hull_meV_per_atom": 0, "magnetic_order": "none"}, "notes_on_the_results": {"notes": ["VASP then ran HSE06 on six of the defect's structures and on the perfect cell, with the atoms held. Those are the states that were stable in r²SCAN or might become so, and the hybrid hasn't tested any other charge. The valence-band top is the perfect cell's highest level, moved by r²SCAN's step from its k-point to the true top, and the gap of 3.3 eV is HSE06's by our DFT code. These values leave out spin–orbit coupling, which narrows the ground state's gap by 0.10 eV.", "As the Fermi level rises through the gap, the defect's charge seems to go from +2 to 0, then −4. (+2/0) isn't settled, and came out 0.42 eV above the valence-band top and 2.93 eV below the conduction-band bottom. It takes more than one electron at once (negative U), and there the charge +1 lies 0.18 eV higher. (0/−4) isn't settled: at a charge of −1, its hole might trap itself in so polar a crystal, and no distortion that would trap it was calculated. The charge of 0 may not be stable at all, since the state at a charge of −3 may lie lower.", "Counting from the valence-band top, the study from r²SCAN's energies, in the same gap, has (+2/0) at 0.31 eV; (0/−3) unsettled at 0.80 eV; (−3/−4) at 0.88 eV. That study's energy at a charge of −3 isn't plain r²SCAN's, whose self-interaction tends to spread a carrier. The trapped hole's energy is taken from its orbital, as calculated in the same structure without that carrier.", "At a charge of −4, its 6 nearest O (at first 2.03 Å away) move about 0.15 Å outwards. At a charge of 0, one O atom nearby moves 1.6 Å, and then has 2 O at 1.47 to 1.50 Å. At a charge of +2, one O atom nearby moves 1.4 Å, and then has 2 O at 1.47 Å, while one other O atom moves 1.0 Å, and 5 atoms have between them formed 3 O–O bonds of 1.47 to 1.50 Å.", "At a charge of +1, HSE06 leaves a force of 1.6 eV/Å, net of any in the perfect cell, on an atom of a localised state that misses being stable by 0.18 eV, so that state might gain up to some tenths of an eV by relaxing. With self-interaction taken out, the study in r²SCAN traps a hole 0.88 eV from the valence-band top, at a charge of −3. Methods can differ by half an eV or more on such a carrier, even on one structure.", "These further numbers aren't settled. A state at a charge of −3 isn't counted, since a carrier is bound less than in r²SCAN with its self-interaction taken out. If it is counted, then by HSE06's own states, at +2, +1, 0, −2, −3 and −4, the metastable (−3/−4) lies 0.55 eV above the valence-band top, and (0/−4) lies 0.88 eV above the valence-band top. The energy of so spread a hole depends on the cell. At its one k-point, the perfect crystal's highest filled level lies 0.16 eV below the valence-band top, and the hole gains up to 0.13 eV by exchange with itself.", "The study in r²SCAN has these doubts, which the hybrid hasn't tested. With the Fermi level at the conduction-band bottom, Zn on Pt's site and a distant vacancy of Zn together cost 1.6 eV less, so there this vacancy may turn into such a pair."]}, "run_times": {"this_property": ["Our DFT code, r²SCAN single point (20 atoms, 36 k-points): 14 s on 4 vCPUs (AMD EPYC).", "Our DFT code, HSE06 single point (20 atoms, 32 k-points): 90 s on 16 vCPUs (AMD EPYC).", "Our DFT code, r²SCAN single point with band energies (20 atoms, 72 k-points, bands at 4 k-points): 20 s on 4 vCPUs (AMD EPYC).", "Our DFT code, r²SCAN DFPT Γ-point phonons, permittivity and Born charges with their ground state (20 atoms, 75 k-points, further k-points of its own for the field's response): 84 s on 16 vCPUs (AMD EPYC).", "pydefect, finite-size charge corrections, 45 runs: 2 to 4 s each on 4 vCPUs, summing to 1.9 min.", "Its runs, timed or not, include those on the perfect crystal, and the semilocal search for the defect's structures."]}}